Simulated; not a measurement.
{"formula": "CaAgGaF6", "space_group": "P-31c", "property": "phonon spectrum", "method": {"name": "harmonic phonons by finite displacements in r²SCAN", "program": "Our DFT code for the forces and phonopy 4.13 for the interpolation, with our own scripts for the force constants and sums", "known_error": "In our tests of r²SCAN, 11 of 136 crystals with a measured structure had an imaginary mode, and in 7 crystals whose lowest mode was at 20i to 73i cm⁻¹, VASP's lay within 9 cm⁻¹ of it."}, "notes": ["The force constants are from frozen waves at 4 distinct wavevectors, on a superlattice that is at least 11 Å across.", "The LO–TO splitting is from Born charges and ε∞ found by perturbation theory in our DFT code with r²SCAN.", "The optical frequencies at Γ are without the shift of the longitudinal modes.", "The zone's boundary is listed only where a wave doubles the cell.", "The dispersion's lines are in the reciprocal axes of the conventional cell, and run from Γ up to the wave that doubles the primitive cell. A point with * is interpolated, which is least sure for the lowest branches, and can make a real mode imaginary. At ζ = 0 the longitudinal modes have their shift for that direction. A mode with * that lies below the lowest calculated one may be the interpolation's own error.", "A negative frequency is an imaginary one.", "The remaining notes are on the crystal's structure and ground state.", "r²SCAN puts Cu's and Ag's filled d levels too high, so such a compound's gap is typically 1 to 2 eV too narrow, and can close."], "caution": "Some of these results are doubtful; see the notes after them.", "structure": {"cell": {"a": 5.67, "c": 9.343}, "sites": [["Ag", "2b", 0, 0, 0], ["Ca", "2c", "1/3", "2/3", 0.25], ["Ga", "2d", "2/3", "1/3", 0.25], ["F", "12i", 0.048, 0.3937, 0.6379]], "relaxed_in": "r²SCAN", "starting_structure": "a calculated one from the Alexandria database"}, "values": {"has_imaginary_modes": true, "most_imaginary_frequency_cm-1": -21, "most_imaginary_at": "M", "highest_frequency_cm-1": 540, "optical_frequencies_at_gamma_cm-1": [27, 54, 54, 72, 73, 73, 83, 85, 101, 101, 106, 109, 109, 133, 133, 191, 202, 204, 209, 209, 225, 225, 229, 261, 261, 270, 270, 286, 286, 288, 288, 327, 340, 340, 347, 347, 364, 364, 365, 368, 368, 369, 370, 443, 470, 470, 477, 477, 514, 519, 521], "highest_longitudinal_frequency_at_gamma_cm-1": 540, "frequencies_at_zone_boundary_cm-1": {"M": [-21, 33, 46, 56, 63, 64, 64, 71, 74, 78, 78, 106, 112, 116, 125, 149, 152, 158, 171, 189, 195, 201, 202, 211, 212, 224, 231, 240, 251, 257, 302, 308, 309, 317, 323, 326, 348, 348, 356, 364, 378, 383, 383, 391, 392, 393, 445, 454, 481, 484, 488, 517, 525, 529], "L": [28, 28, 47, 47, 57, 57, 66, 66, 74, 74, 97, 97, 114, 114, 140, 140, 155, 155, 181, 181, 195, 195, 204, 204, 222, 222, 236, 236, 254, 254, 305, 305, 319, 319, 322, 322, 347, 347, 362, 362, 363, 363, 387, 387, 410, 410, 447, 447, 476, 476, 508, 508, 524, 524], "A": [31, 31, 31, 31, 49, 49, 83, 83, 95, 95, 95, 95, 95, 95, 116, 116, 116, 116, 192, 192, 218, 218, 218, 218, 221, 221, 266, 266, 266, 266, 287, 287, 287, 287, 343, 343, 343, 343, 366, 366, 366, 366, 366, 366, 371, 371, 474, 474, 474, 474, 513, 513, 520, 520]}, "dispersion_cm-1": {"(ζ, 0, 0)": {"ζ = 0": [0, 0, 0, 27, 54, 54, 72, 73, 74, 83, 85, 101, 105, 106, 109, 115, 133, 133, 191, 202, 204, 209, 218, 225, 225, 229, 261, 261, 270, 273, 286, 286, 288, 300, 327, 340, 340, 347, 356, 364, 364, 365, 368, 369, 370, 421, 443, 470, 470, 477, 514, 519, 521, 540], "ζ = 1/4*": [13, 26, 36, 44, 55, 59, 70, 77, 78, 85, 92, 104, 105, 108, 116, 121, 133, 142, 179, 194, 197, 213, 213, 226, 228, 230, 239, 250, 252, 258, 296, 301, 305, 307, 324, 338, 343, 350, 352, 356, 371, 372, 375, 379, 388, 411, 442, 470, 477, 479, 495, 520, 522, 535], "ζ = 5/12*": [-22, 31, 48, 54, 63, 64, 65, 68, 74, 80, 84, 106, 109, 117, 124, 148, 148, 149, 172, 190, 191, 205, 210, 212, 214, 224, 231, 240, 251, 256, 302, 308, 309, 314, 324, 328, 346, 349, 357, 361, 377, 381, 382, 387, 393, 398, 444, 457, 481, 485, 487, 517, 524, 530], "ζ = 1/2": [-21, 33, 46, 56, 63, 64, 64, 71, 74, 78, 78, 106, 112, 116, 125, 149, 152, 158, 171, 189, 195, 201, 202, 211, 212, 224, 231, 240, 251, 257, 302, 308, 309, 317, 323, 326, 348, 348, 356, 364, 378, 383, 383, 391, 392, 393, 445, 454, 481, 484, 488, 517, 525, 529]}, "(ζ, ζ, 0)": {"ζ = 0": [0, 0, 0, 27, 54, 54, 72, 73, 74, 83, 85, 101, 105, 106, 109, 115, 133, 133, 191, 202, 204, 209, 218, 225, 225, 229, 261, 261, 270, 273, 286, 286, 288, 300, 327, 340, 340, 347, 356, 364, 364, 365, 368, 369, 370, 421, 443, 470, 470, 477, 514, 519, 521, 540], "ζ = 1/3*": [36, 36, 59, 59, 61, 65, 72, 72, 77, 79, 79, 80, 112, 129, 129, 135, 153, 153, 173, 173, 200, 200, 215, 215, 221, 230, 234, 240, 241, 241, 301, 301, 313, 313, 319, 324, 356, 360, 365, 365, 374, 374, 387, 390, 390, 396, 448, 448, 487, 487, 488, 515, 524, 524], "ζ = 1/2": [-21, 33, 46, 56, 63, 64, 64, 71, 74, 78, 78, 106, 112, 116, 125, 149, 152, 158, 171, 189, 195, 201, 202, 211, 212, 224, 231, 240, 251, 257, 302, 308, 309, 317, 323, 326, 348, 348, 356, 364, 378, 383, 383, 391, 392, 393, 445, 454, 481, 484, 488, 517, 525, 529]}, "(0, 0, ζ)": {"ζ = 0": [0, 0, 0, 54, 54, 72, 73, 73, 75, 83, 85, 101, 101, 106, 109, 109, 133, 133, 192, 202, 204, 209, 209, 225, 225, 229, 261, 261, 270, 270, 286, 286, 288, 288, 340, 340, 347, 347, 364, 364, 365, 368, 368, 369, 370, 370, 470, 470, 477, 477, 512, 514, 519, 521], "ζ = 1/4*": [16, 16, 26, 45, 45, 66, 78, 82, 82, 84, 87, 102, 102, 103, 109, 109, 127, 127, 191, 196, 212, 212, 212, 223, 223, 227, 263, 263, 269, 269, 287, 287, 288, 288, 341, 341, 346, 346, 365, 365, 365, 367, 368, 368, 370, 371, 471, 471, 476, 476, 512, 514, 520, 521], "ζ = 1/2": [31, 31, 31, 31, 49, 49, 83, 83, 95, 95, 95, 95, 95, 95, 116, 116, 116, 116, 192, 192, 218, 218, 218, 218, 221, 221, 266, 266, 266, 266, 287, 287, 287, 287, 343, 343, 343, 343, 366, 366, 366, 366, 366, 366, 371, 371, 474, 474, 474, 474, 513, 513, 520, 520]}}, "density_of_states": {"bin_width_cm-1": 40, "percent_of_modes": [4, 13, 9, 7, 6, 11, 5, 7, 10, 11, 2, 6, 5, 4], "percent_imaginary": 0.4}, "mean_frequency_cm-1": null, "zero_point_energy_meV_per_atom": null, "vibrational_entropy_J_per_K_mol_atoms": null, "isochoric_heat_capacity_J_per_K_mol_atoms": null}, "ground_state": {"method": "r²SCAN", "program": "our DFT code", "energy_above_hull_meV_per_atom": 54, "magnetic_order": "none"}, "notes_on_the_results": {"notes": ["There are imaginary modes at 1 of the 4 wavevectors that were calculated. The lowest calculated mode is 21i cm⁻¹ at M. It has 40% of its kinetic energy on Ag, 33% on Ca and 26% on F. Ca moves furthest. So the crystal would probably distort at 0 K, unless zero-point motion prevents it. Heat can make such a structure stable, which harmonic phonons can't show.", "The sums over the modes don't count as values, since they need every mode to be real. With every imaginary mode, which is 0.4% of all, taken as a real one of the same size, the sums over the zone give a mean frequency of 253 cm⁻¹, a zero-point energy of 47.1 meV per atom, and at 298 K an entropy of 28.1 and a heat capacity of 21.4 J/(K·mol of atoms). The lowest gap in the spectrum runs from 158 to 170 cm⁻¹."]}, "run_times": {"this_property": ["Our DFT code, r²SCAN single point (18 atoms, 96 k-points): 22 s on 4 vCPUs (AMD EPYC).", "Our DFT code, r²SCAN single point, 47 runs: from 10 s (18 atoms, 96 k-points) to 36 s (36 atoms, 48 k-points) on 16 vCPUs (AMD EPYC), summing to 16 min.", "Our DFT code, r²SCAN DFPT permittivity and Born charges with their ground state (18 atoms, 48 k-points, further k-points of its own for the field's response): 22 s on 16 vCPUs (AMD EPYC).", "phonopy, phonon spectrum and thermal properties from given force constants (18 atoms): 6 s on 4 vCPUs (AMD EPYC).", "phonopy, phonon density of states from given force constants (18 atoms): 3 s on 4 vCPUs (AMD EPYC).", "phonopy, phonon dispersion from given force constants (18 atoms): 2 s on 4 vCPUs (AMD EPYC).", "Together these used 4.3 vCPU-hours."]}}